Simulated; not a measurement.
{"what": "The passage of one Cr atom through monolayer 1H-WSe₂ with one W vacancy.", "series": ["Metals through monolayer 1H-WSe₂ with one W vacancy (the metal changes)", "Cr through openings in monolayer 1H-WSe₂ (the opening changes)", "Cr through sheets with one metal vacancy (the sheet changes)"], "method": "Plane-wave PAW DFT in our DFT code, with a smooth cutoff about 480 eV, Gaussian smearing of 0.01 eV, a dipole correction and a search for lower electronic states at each minimum and top. Structures, and every value that names no other method, are from r²SCAN+rVV10 on Γ alone, at its own lattice constant. The values of HSE06+rVV10, rev-vdW-DF2, RPBE are single points at those structures, and not their own minima or saddles. HSE06's rVV10 has our DFT code's own fitted damping. RPBE has no dispersion. Each value under energies includes the change that r²SCAN+rVV10 gave on a Γ-centred 3×3 k-mesh. The periodic cell is neutral, with one guest, and the sheet free-standing, with no substrate, metal film or field. Energies are static, with no zero-point or thermal terms, and with collinear spin and no spin–orbit coupling.", "search": "The learned potential PET-MAD-S 1.6 proposed the structures: it dropped the atom on up to ten spots of each face (or of one, where they're alike) and put it at 16 random places in the sheet, all within 2.5 Å of the defect's middle. The minima and tops given here were then relaxed in r²SCAN+rVV10, with every atom free and the cell fixed, the tops by a climbing elastic band. The atom was also dropped into the widest channel in r²SCAN+rVV10 itself. The path is the lowest over all those hops, which may be joined through copies by symmetry. Hops that looked far lower than the highest weren't climbed. No path was tried on which the atom stays behind in place of one of the sheet's, so a lower route may exist.", "lab_check": "The barriers are unchecked, as we found no measured one for a metal's passage through a known opening. Against related measurements, mostly on supported sheets or bulk crystals, r²SCAN+rVV10 missed two of our marks. Taking a top under the free atom's energy plus 0.3 eV as passable, it gave 4 of 5 reported outcomes (3 of them inferred with DFT's help), but not the only one that was blocked, Au at bilayer silica. For K on graphene it gave a binding 46% (0.46 eV) stronger, and a height just over 7% lower, than those on graphite, against marks of 25% and 7%. It met our marks on 6 bond lengths in graphene's holes (1.2% off on average; 4 are EXAFS fits of N-doped carbon powders) and on adatoms' sites and magnetism (5 of 6 right, but not Co's site).", "known_errors": "The search can miss a lower path or minimum. A second one, with other random starts and twice the effort, moved 5 of 58 random cases' barriers by over 0.1 eV: one down by 0.4 eV (53%), and four up by 8 to 14%. Another learned potential led DFT to a barrier over 0.1 eV lower in 2 of 27 (by 4 to 5%), and to such a deeper minimum in 1 of 28 (by 7% of its binding). Cells about twice as large moved 10 barriers by 0.05 eV on average (1.5% of their mean, but 45% of the smallest), and their binding energies by up to 7%, though the cases that depend most on the k-mesh weren't among them. In 4 cases VASP, on the same structures, differed by up to 0.02 eV in the barrier (at most 8%) and up to 0.13 eV in the binding energy (29% of that one).", "definitions": "A minimum counts if the guest has pulled none of the sheet's atoms from its place and lies within 3.3 Å of the defect's axis, or else only where no other was found. A landing is the lowest such one that an atom dropped from that side relaxed into, which can lie within the sheet, or at which the proposed paths stopped at over 2.2 Å from the middle on that side, if the way from there has the same top. A barrier is the path's top over that landing, so it leaves out the energy to get away again afterwards. The binding energy is the free atom's and the empty sheet's, less that of the deepest minimum that counts, which needn't lie on the path. A height is over the sheet's middle plane, as that lies about the atom. The solid metal is antiferromagnetic bcc Cr.", "empty_sheet": {"cell": "W26Se54", "unstrained_lattice_constant_A": 3.299, "faces_are_alike": false, "widest_straight_channel_radius_to_the_nuclei_A": 1.87, "cell_moment_muB": {"r²SCAN+rVV10": 0.0, "HSE06+rVV10": 0.0, "rev-vdW-DF2": 0.0, "RPBE": 0.0}, "highest_filled_and_lowest_empty_level_from_the_upper_vacuum_eV": {"r²SCAN+rVV10": [-5.15, -4.73], "HSE06+rVV10": [-5.41, -4.64]}, "about": "This is the lowest form that was found from starts near the plain cut. One whose atoms have hopped to other sites could be lower.", "largest_move_as_the_opening_relaxed_A": 0.28}, "free_atom_moment_muB": {"r²SCAN+rVV10": 6.0, "HSE06+rVV10": 6.0, "rev-vdW-DF2": 6.0, "RPBE": 6.0}, "outcome": "From above the atom relaxes as far as it does from below, so no barrier was found on the way in. What holds it back is the depth of its minimum. Another drop stopped further out, at a height of 3.1 Å and 6.5 eV higher in r²SCAN+rVV10, and the hop in from there wasn't climbed. In r²SCAN+rVV10 the opening holds the atom 7.8 eV more tightly than the perfect sheet does, so getting away costs more than passing.", "energies": {"barrier_from_above_eV": {"r²SCAN+rVV10": 0.0}, "barrier_from_below_eV": {"r²SCAN+rVV10": 0.0}, "binding_energy_eV": {"r²SCAN+rVV10": 8.71, "HSE06+rVV10": 8.39, "rev-vdW-DF2": 9.25, "RPBE": 8.37}, "deepest_minimum_over_the_solid_metal_eV": {"r²SCAN+rVV10": -4.96}, "deepest_minimum_over_an_adatom_on_the_perfect_sheet_eV": {"r²SCAN+rVV10": -7.82, "HSE06+rVV10": -7.64, "rev-vdW-DF2": -8.37, "RPBE": -7.96}}, "agreement": {"binding_energy": "The 4 functionals span 0.88 eV (10% of r²SCAN+rVV10's value), and agree on the sign."}, "landing_from_above": {"height_A": 0.0, "nearest_neighbours_A": {"Se": [2.46, 2.46, 2.46, 2.46, 2.46, 2.46]}, "guest_hirshfeld_moment_muB": 1.57, "guest_bader_charge_e": 1.07, "largest_move_of_a_sheet_atom_A": 0.35, "cell_moment_muB": {"r²SCAN+rVV10": 0.0, "HSE06+rVV10": 0.0, "rev-vdW-DF2": 0.0, "RPBE": 0.0}, "highest_filled_and_lowest_empty_level_from_the_upper_vacuum_eV": {"r²SCAN+rVV10": [-5.31, -4.24], "HSE06+rVV10": [-5.51, -4.14]}}, "landing_from_below": {"height_A": 0.0, "nearest_neighbours_A": {"Se": [2.46, 2.46, 2.46, 2.46, 2.46, 2.46]}, "guest_hirshfeld_moment_muB": 1.57, "guest_bader_charge_e": 1.07, "largest_move_of_a_sheet_atom_A": 0.35, "cell_moment_muB": {"r²SCAN+rVV10": 0.0, "HSE06+rVV10": 0.0, "rev-vdW-DF2": 0.0, "RPBE": 0.0}, "highest_filled_and_lowest_empty_level_from_the_upper_vacuum_eV": {"r²SCAN+rVV10": [-5.31, -4.24], "HSE06+rVV10": [-5.51, -4.14]}}, "structures": {"about": "Cartesian positions in Å, from r²SCAN+rVV10, of the guest and of 24 of the sheet's atoms about its way.", "cell": [[14.846, 8.572, 0.0], [-14.846, 8.572, 0.0], [0.0, 0.0, 17.0]], "empty": ["W 3.34 -0.06 0.00", "Se 5.00 -0.96 -1.69", "Se -3.28 1.87 1.69", "Se -3.23 1.89 -1.60", "Se 1.62 -0.92 1.52", "Se 1.77 -1.02 -1.77", "W -1.61 2.90 0.11", "Se 0.00 2.09 1.87", "Se 0.00 1.78 -1.42", "Se -1.64 4.77 -1.61", "W 1.61 2.90 0.11", "Se 3.28 1.87 1.69", "Se 3.23 1.90 -1.60", "Se 1.64 4.77 -1.61", "W -1.73 -2.85 -0.11", "Se 0.00 -3.72 1.54", "Se 0.00 -3.79 -1.74", "W 1.73 -2.85 -0.12", "Se 3.31 -3.81 1.62", "Se -3.31 -3.81 1.62", "Se -4.99 -0.96 -1.69", "W -3.34 -0.06 0.00", "Se -1.63 -0.92 1.52", "Se -1.76 -1.02 -1.76"], "landing_from_above": ["Cr 0.00 0.00 0.00", "W 3.31 0.00 0.00", "Se 4.95 -0.96 -1.67", "Se -3.30 1.90 1.67", "Se -3.30 1.90 -1.67", "Se 1.61 -0.93 1.62", "Se 1.61 -0.93 -1.62", "W -1.66 2.87 0.00", "Se 0.00 1.86 1.62", "Se 0.00 1.86 -1.62", "Se -1.65 4.76 -1.67", "W 1.66 2.87 0.00", "Se 3.30 1.90 1.67", "Se 3.30 1.90 -1.67", "Se 1.65 4.76 -1.67", "W -1.66 -2.87 0.00", "Se 0.00 -3.81 1.67", "Se 0.00 -3.81 -1.67", "W 1.66 -2.87 0.00", "Se 3.30 -3.81 1.67", "Se -3.30 -3.81 1.67", "Se -4.95 -0.96 -1.67", "W -3.31 0.00 0.00", "Se -1.61 -0.93 1.62", "Se -1.61 -0.93 -1.62"], "landing_from_below": ["Cr 0.00 0.00 0.00", "W 3.31 0.00 0.00", "Se 4.95 -0.96 -1.67", "Se -3.30 1.90 1.67", "Se -3.30 1.90 -1.67", "Se 1.61 -0.93 1.62", "Se 1.61 -0.93 -1.61", "W -1.66 2.87 0.00", "Se 0.00 1.86 1.62", "Se 0.00 1.86 -1.61", "Se -1.65 4.76 -1.67", "W 1.66 2.87 0.00", "Se 3.30 1.90 1.67", "Se 3.30 1.90 -1.67", "Se 1.65 4.76 -1.67", "W -1.66 -2.87 0.00", "Se 0.00 -3.81 1.67", "Se 0.00 -3.81 -1.67", "W 1.66 -2.87 0.00", "Se 3.30 -3.81 1.67", "Se -3.30 -3.81 1.67", "Se -4.95 -0.96 -1.67", "W -3.31 0.00 0.00", "Se -1.61 -0.93 1.62", "Se -1.61 -0.93 -1.61"]}, "run_times": ["relaxation with r²SCAN+rVV10 in our DFT code (3 atoms): 8 s on 8 vCPUs (AMD EPYC).", "starting structures, relaxed by the learned potential PET-MAD-S 1.6 (80 atoms): 45 s on 4 vCPUs (AMD EPYC).", "r²SCAN+rVV10 relaxations in our DFT code, with searches for lower electronic states, 26 runs (80 to 81 atoms): 159 to 1,676 s each on 16 vCPUs (AMD EPYC, AMD EPYC 9755).", "a search for resting places and paths, by the learned potential PET-MAD-S 1.6 (81 atoms): 211 s on 8 vCPUs (AMD EPYC).", "single points in our DFT code, with searches for lower electronic states, by r²SCAN+rVV10, rev-vdW-DF2, RPBE, 4 runs (1 to 81 atoms): 35 to 1,191 s each on 16 vCPUs (AMD EPYC).", "HSE06+rVV10 single point in our DFT code, started from r²SCAN+rVV10's, with searches for lower electronic states, 4 runs (1 to 81 atoms): 17 to 52 s each on one H200.", "r²SCAN+rVV10 relaxation of the solid metal in our DFT code (2 atoms): 10 s on 8 vCPUs (AMD EPYC)."]}